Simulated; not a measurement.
{"series": "Guests in place of Rh at 0.0 and 3.7 Å in Rh(100)", "what_changes": "the guest", "about": "These values are gathered from the members' own records, and the series may have further members that aren't given here. A pair of members is compared in the methods that have both. The methods disagree on it if two put it in opposite orders, each by more than any stated margin, and it's otherwise too close to tell if one is within that margin. Signs are counted likewise. A percentage is null where the mean size is within the margin. Agreement between methods doesn't show that they're right.", "quantities": [{"quantity": "the formation energy at the inner site, in eV", "methods_and_checks": ["Plane-wave PAW DFT in VASP 6.6.1, with its usual datasets at 450 eV. rev-vdW-DF2 made the structures, from the proposals of the learned potential PET-MAD. RPBE, BEEF-vdW and r²SCAN+rVV10 are single points on those, with all lengths scaled to each one's own lattice. The face is an ideal one, in a small cell with no other defect, and energies are electronic unless they say otherwise. The outer site is that element's outermost, and the inner one the deepest that was calculated on the same sublattice, each with its depth under the face's outermost atoms. B, C, N, O, P, S, the halogens, Ga, As, In and Sb are counted from their hydrides less H2, H from H2, Mn from its free atom, and the rest from their solids. Our check against measurements, mostly quoted ones, had only lone atoms in pure metals, with no halogen and only two on a lattice site. It added the interstitials' zero-point energies. For the deepest H's energy against the enthalpy of solution in the bulk, in 14 cases (H), rev-vdW-DF2 was off by a mean 0.11 eV (24% of their mean size), and by 21% in the changes between them, which met our mark. The first figure is 42% in RPBE, 52% in BEEF-vdW and 23% in r²SCAN+rVV10. For the face's state against the deepest, beside the enthalpy of segregation, in 15 cases (C, S, Si and H), rev-vdW-DF2 was off by a mean 0.29 eV (23% of their mean size), and by 56% in the changes between them, which missed our mark. The first figure is 25% in RPBE, 25% in BEEF-vdW and 30% in r²SCAN+rVV10. Those on a lattice site were off by 0.70 eV (50%) and 0.75 eV (79%), against measurements that we had marked beforehand as weak."], "members": [{"member": "H", "note": "At 0.0 Å the guest lies 1.2 Å off the site, at the side of the vacancy, whose own cost these energies include. At 3.7 Å the guest lies 1.2 Å off the site, at the side of the vacancy, whose own cost these energies include. The state at 0.0 Å isn't the lowest that was found. A structure with the guest over 2.4 Å from the site lies 0.34 eV lower, in rev-vdW-DF2 on the structures' mesh, and such structures weren't sought for themselves.", "rev-vdW-DF2": 1.87, "RPBE": 1.75, "BEEF-vdW": 1.91, "r²SCAN+rVV10": 1.83}, {"member": "B", "note": "At 0.0 Å the guest lies 1.9 Å off the site, beside or over the vacancy, rather than in it. At 3.7 Å the guest lies 1.2 Å off the site, beside or over the vacancy, rather than in it."}, {"member": "C", "note": "At 0.0 Å the guest lies 2.0 Å off the site, beside or over the vacancy, rather than in it. At 3.7 Å the guest lies 1.9 Å off the site, beside or over the vacancy, rather than in it.", "rev-vdW-DF2": 3.58, "RPBE": 3.63, "BEEF-vdW": 3.56, "r²SCAN+rVV10": 3.77}, {"member": "N", "note": "At 0.0 Å the guest lies 2.0 Å off the site, beside or over the vacancy, rather than in it. At 3.7 Å the guest lies 1.9 Å off the site, beside or over the vacancy, rather than in it.", "rev-vdW-DF2": 3.6, "RPBE": 3.75, "BEEF-vdW": 3.66, "r²SCAN+rVV10": 3.78}, {"member": "O", "note": "At 0.0 Å the guest lies 2.3 Å off the site, beside or over the vacancy, rather than in it. At 3.7 Å the guest lies 1.0 Å off the site, beside or over the vacancy, rather than in it. The state at 1.8 Å isn't the lowest that was found. A structure with the guest over 2.4 Å from the site lies 2.09 eV lower, in rev-vdW-DF2 on the structures' mesh, and such structures weren't sought for themselves.", "rev-vdW-DF2": 3.72, "RPBE": 3.96, "BEEF-vdW": 3.72, "r²SCAN+rVV10": 3.78}, {"member": "F", "note": "The state at 1.8 Å isn't the lowest that was found. A structure with the guest over 2.4 Å from the site lies 2.13 eV lower, in rev-vdW-DF2 on the structures' mesh, and such structures weren't sought for themselves.", "rev-vdW-DF2": 3.66, "RPBE": 3.84, "BEEF-vdW": 3.49, "r²SCAN+rVV10": 3.58}, {"member": "Mg"}, {"member": "Al", "rev-vdW-DF2": -1.65, "RPBE": -1.69, "BEEF-vdW": -1.69, "r²SCAN+rVV10": -1.74}, {"member": "Si", "rev-vdW-DF2": -1.09, "RPBE": -1.12, "BEEF-vdW": -1.1, "r²SCAN+rVV10": -1.19}, {"member": "P", "note": "The state at 1.8 Å isn't the lowest that was found. A structure with the guest over 2.4 Å from the site lies 0.49 eV lower, in rev-vdW-DF2 on the structures' mesh, and such structures weren't sought for themselves."}, {"member": "S", "note": "At 0.0 Å the guest lies 2.3 Å off the site, beside or over the vacancy, rather than in it. The state at 1.8 Å isn't the lowest that was found. A structure with the guest over 2.4 Å from the site lies 1.47 eV lower, in rev-vdW-DF2 on the structures' mesh, and such structures weren't sought for themselves.", "rev-vdW-DF2": 1.09, "RPBE": 1.6, "BEEF-vdW": 1.23, "r²SCAN+rVV10": 1.26}, {"member": "Cl", "note": "The state at 1.8 Å isn't the lowest that was found. A structure with the guest over 2.4 Å from the site lies 3.37 eV lower, in rev-vdW-DF2 on the structures' mesh, and such structures weren't sought for themselves.", "rev-vdW-DF2": 3.37, "RPBE": 3.89, "BEEF-vdW": 3.47, "r²SCAN+rVV10": 3.56}, {"member": "Sc", "rev-vdW-DF2": -1.93, "RPBE": -1.83, "BEEF-vdW": -2.0, "r²SCAN+rVV10": -1.98}, {"member": "Ti", "rev-vdW-DF2": -2.22, "RPBE": -2.17, "BEEF-vdW": -2.19, "r²SCAN+rVV10": -2.34}, {"member": "Ni", "note": "The state at 0.0 Å may be a magnet, as its test with spin gave no usable energy.", "RPBE": 0.2}, {"member": "Cu", "r²SCAN+rVV10": 0.4}, {"member": "Zn"}, {"member": "Ge"}, {"member": "As"}, {"member": "Br", "note": "The state at 1.8 Å isn't the lowest that was found. A structure with the guest over 2.4 Å from the site lies 2.80 eV lower, in rev-vdW-DF2 on the structures' mesh, and such structures weren't sought for themselves.", "rev-vdW-DF2": 3.01, "RPBE": 3.56, "BEEF-vdW": 3.12, "r²SCAN+rVV10": 3.32}, {"member": "Zr", "rev-vdW-DF2": -2.0, "RPBE": -1.98, "BEEF-vdW": -2.08, "r²SCAN+rVV10": -2.09}, {"member": "Nb", "rev-vdW-DF2": -1.66, "RPBE": -1.65, "BEEF-vdW": -1.66, "r²SCAN+rVV10": -1.75}, {"member": "Mo", "r²SCAN+rVV10": -0.8}, {"member": "Ru", "rev-vdW-DF2": 0.06, "RPBE": 0.07, "BEEF-vdW": 0.07, "r²SCAN+rVV10": 0.07}, {"member": "Pd", "BEEF-vdW": 0.3}, {"member": "Ag", "rev-vdW-DF2": 1.08, "RPBE": 1.09, "BEEF-vdW": 1.09, "r²SCAN+rVV10": 1.11}, {"member": "In", "rev-vdW-DF2": -2.24, "RPBE": -1.86, "BEEF-vdW": -2.25, "r²SCAN+rVV10": -2.39}, {"member": "Sn"}, {"member": "Sb", "rev-vdW-DF2": -1.71, "RPBE": -1.32, "BEEF-vdW": -1.76, "r²SCAN+rVV10": -1.78}, {"member": "I", "note": "At 0.0 Å the guest lies 1.2 Å off the site, beside or over the vacancy, rather than in it. The state at 0.0 Å isn't the lowest that was found. A structure with the guest over 2.4 Å from the site lies 0.20 eV lower, in rev-vdW-DF2 on the structures' mesh, and such structures weren't sought for themselves. The state at 1.8 Å isn't the lowest that was found. A structure with the guest over 2.4 Å from the site lies 2.88 eV lower, in rev-vdW-DF2 on the structures' mesh, and such structures weren't sought for themselves.", "rev-vdW-DF2": 2.2, "RPBE": 2.75, "BEEF-vdW": 2.23, "r²SCAN+rVV10": 2.44}, {"member": "Hf", "rev-vdW-DF2": -2.29, "RPBE": -2.25, "BEEF-vdW": -2.34, "r²SCAN+rVV10": -2.42}, {"member": "Ta", "rev-vdW-DF2": -1.87, "RPBE": -1.87, "BEEF-vdW": -1.88, "r²SCAN+rVV10": -1.95}, {"member": "W"}, {"member": "Ir", "rev-vdW-DF2": -0.07, "RPBE": -0.06, "BEEF-vdW": -0.04, "r²SCAN+rVV10": -0.07}, {"member": "Pt", "rev-vdW-DF2": -0.06, "RPBE": -0.07, "BEEF-vdW": -0.04, "r²SCAN+rVV10": -0.08}]}, {"quantity": "the energy at the outer site over that at the inner, in eV", "methods_and_checks": ["Plane-wave PAW DFT in VASP 6.6.1, with its usual datasets at 450 eV. rev-vdW-DF2 made the structures, from the proposals of the learned potential PET-MAD. RPBE, BEEF-vdW and r²SCAN+rVV10 are single points on those, with all lengths scaled to each one's own lattice. The face is an ideal one, in a small cell with no other defect, and energies are electronic unless they say otherwise. The outer site is that element's outermost, and the inner one the deepest that was calculated on the same sublattice, each with its depth under the face's outermost atoms. B, C, N, O, P, S, the halogens, Ga, As, In and Sb are counted from their hydrides less H2, H from H2, Mn from its free atom, and the rest from their solids. Our check against measurements, mostly quoted ones, had only lone atoms in pure metals, with no halogen and only two on a lattice site. It added the interstitials' zero-point energies. For the deepest H's energy against the enthalpy of solution in the bulk, in 14 cases (H), rev-vdW-DF2 was off by a mean 0.11 eV (24% of their mean size), and by 21% in the changes between them, which met our mark. The first figure is 42% in RPBE, 52% in BEEF-vdW and 23% in r²SCAN+rVV10. For the face's state against the deepest, beside the enthalpy of segregation, in 15 cases (C, S, Si and H), rev-vdW-DF2 was off by a mean 0.29 eV (23% of their mean size), and by 56% in the changes between them, which missed our mark. The first figure is 25% in RPBE, 25% in BEEF-vdW and 30% in r²SCAN+rVV10. Those on a lattice site were off by 0.70 eV (50%) and 0.75 eV (79%), against measurements that we had marked beforehand as weak."], "members": [{"member": "H", "note": "At 0.0 Å the guest lies 1.2 Å off the site, at the side of the vacancy, whose own cost these energies include. At 3.7 Å the guest lies 1.2 Å off the site, at the side of the vacancy, whose own cost these energies include. The state at 0.0 Å isn't the lowest that was found. A structure with the guest over 2.4 Å from the site lies 0.34 eV lower, in rev-vdW-DF2 on the structures' mesh, and such structures weren't sought for themselves.", "rev-vdW-DF2": -1.31, "RPBE": -1.2, "BEEF-vdW": -1.25, "r²SCAN+rVV10": -1.36}, {"member": "B", "note": "At 0.0 Å the guest lies 1.9 Å off the site, beside or over the vacancy, rather than in it. At 3.7 Å the guest lies 1.2 Å off the site, beside or over the vacancy, rather than in it.", "rev-vdW-DF2": -1.35, "RPBE": -1.28, "BEEF-vdW": -1.28, "r²SCAN+rVV10": -1.49}, {"member": "C", "note": "At 0.0 Å the guest lies 2.0 Å off the site, beside or over the vacancy, rather than in it. At 3.7 Å the guest lies 1.9 Å off the site, beside or over the vacancy, rather than in it.", "rev-vdW-DF2": -1.97, "RPBE": -1.83, "BEEF-vdW": -1.85, "r²SCAN+rVV10": -2.11}, {"member": "N", "note": "At 0.0 Å the guest lies 2.0 Å off the site, beside or over the vacancy, rather than in it. At 3.7 Å the guest lies 1.9 Å off the site, beside or over the vacancy, rather than in it.", "rev-vdW-DF2": -2.66, "RPBE": -2.52, "BEEF-vdW": -2.52, "r²SCAN+rVV10": -2.79}, {"member": "O", "note": "At 0.0 Å the guest lies 2.3 Å off the site, beside or over the vacancy, rather than in it. At 3.7 Å the guest lies 1.0 Å off the site, beside or over the vacancy, rather than in it. The state at 1.8 Å isn't the lowest that was found. A structure with the guest over 2.4 Å from the site lies 2.09 eV lower, in rev-vdW-DF2 on the structures' mesh, and such structures weren't sought for themselves.", "rev-vdW-DF2": -2.97, "RPBE": -2.95, "BEEF-vdW": -2.83, "r²SCAN+rVV10": -3.08}, {"member": "Mg", "rev-vdW-DF2": -0.98, "RPBE": -0.73, "BEEF-vdW": -0.74, "r²SCAN+rVV10": -0.99}, {"member": "Al", "RPBE": -0.17, "BEEF-vdW": -0.16, "r²SCAN+rVV10": -0.34}, {"member": "Si", "BEEF-vdW": -0.55}, {"member": "P", "note": "The state at 1.8 Å isn't the lowest that was found. A structure with the guest over 2.4 Å from the site lies 0.49 eV lower, in rev-vdW-DF2 on the structures' mesh, and such structures weren't sought for themselves.", "rev-vdW-DF2": -1.51, "RPBE": -1.46, "BEEF-vdW": -1.42, "r²SCAN+rVV10": -1.64}, {"member": "S", "note": "At 0.0 Å the guest lies 2.3 Å off the site, beside or over the vacancy, rather than in it. The state at 1.8 Å isn't the lowest that was found. A structure with the guest over 2.4 Å from the site lies 1.47 eV lower, in rev-vdW-DF2 on the structures' mesh, and such structures weren't sought for themselves.", "rev-vdW-DF2": -3.0, "RPBE": -3.09, "BEEF-vdW": -2.92, "r²SCAN+rVV10": -3.32}, {"member": "Sc", "rev-vdW-DF2": -0.84, "BEEF-vdW": -0.58, "r²SCAN+rVV10": -0.9}, {"member": "Ti", "rev-vdW-DF2": 0.13, "r²SCAN+rVV10": 0.15}, {"member": "Ni", "note": "The state at 0.0 Å may be a magnet, as its test with spin gave no usable energy.", "RPBE": -0.22, "BEEF-vdW": -0.22}, {"member": "Cu", "RPBE": -0.5, "BEEF-vdW": -0.52, "r²SCAN+rVV10": -0.54}, {"member": "Zn", "rev-vdW-DF2": -0.76, "RPBE": -0.64, "r²SCAN+rVV10": -0.71}, {"member": "Ge", "rev-vdW-DF2": -1.14, "RPBE": -0.98, "BEEF-vdW": -0.98, "r²SCAN+rVV10": -1.12}, {"member": "As", "rev-vdW-DF2": -1.65, "RPBE": -1.51, "BEEF-vdW": -1.47, "r²SCAN+rVV10": -1.75}, {"member": "Zr", "RPBE": -0.4}, {"member": "Nb", "rev-vdW-DF2": 0.25, "r²SCAN+rVV10": 0.22}, {"member": "Mo", "rev-vdW-DF2": 0.56, "BEEF-vdW": 0.65, "r²SCAN+rVV10": 0.54}, {"member": "Ru", "RPBE": 0.39, "BEEF-vdW": 0.4, "r²SCAN+rVV10": 0.39}, {"member": "Pd", "rev-vdW-DF2": -0.56, "BEEF-vdW": -0.58}, {"member": "Ag", "rev-vdW-DF2": -1.26, "RPBE": -1.25, "BEEF-vdW": -1.26, "r²SCAN+rVV10": -1.31}, {"member": "In", "rev-vdW-DF2": -1.6, "RPBE": -1.4, "BEEF-vdW": -1.37, "r²SCAN+rVV10": -1.58}, {"member": "Sn", "rev-vdW-DF2": -1.66, "RPBE": -1.42, "BEEF-vdW": -1.38, "r²SCAN+rVV10": -1.65}, {"member": "Sb", "rev-vdW-DF2": -1.93, "RPBE": -1.68, "BEEF-vdW": -1.61, "r²SCAN+rVV10": -1.98}, {"member": "I", "note": "At 0.0 Å the guest lies 1.2 Å off the site, beside or over the vacancy, rather than in it. The state at 0.0 Å isn't the lowest that was found. A structure with the guest over 2.4 Å from the site lies 0.20 eV lower, in rev-vdW-DF2 on the structures' mesh, and such structures weren't sought for themselves. The state at 1.8 Å isn't the lowest that was found. A structure with the guest over 2.4 Å from the site lies 2.88 eV lower, in rev-vdW-DF2 on the structures' mesh, and such structures weren't sought for themselves.", "rev-vdW-DF2": -4.03, "RPBE": -3.83, "BEEF-vdW": -3.74, "r²SCAN+rVV10": -4.4}, {"member": "Hf", "BEEF-vdW": -0.01}, {"member": "Ta", "RPBE": 0.55}, {"member": "W", "rev-vdW-DF2": 0.75, "BEEF-vdW": 0.87, "r²SCAN+rVV10": 0.76}, {"member": "Ir"}, {"member": "Pt", "rev-vdW-DF2": -0.31, "RPBE": -0.31, "BEEF-vdW": -0.31}]}]}